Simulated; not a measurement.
{"formula": "PuNiP", "space_group": "P6_3/mmc", "property": "magnetic ground state among collinear orders", "method": {"name": "r²SCAN", "program": "dft", "known_error": "On compounds of Ce, Yb and the actinides in our tests, it told rightly whether a magnet has a net moment or is an antiferromagnet in 29 of 41, and gave moments to 30 of 43 that have no magnetic order."}, "notes": ["The moments are spins alone, and a site's is that within a sphere whose radius is about 0.4 of its atom's shortest bond.", "The values with spin–orbit coupling rest on a further run, with no atom moved and the spins started along c. All the others leave it out. A small change in an actinide's spin doesn't show that the coupling matters little.", "The polarisation is averaged over about 0.1 eV.", "Moments that are too large can reverse the polarisation's sign, as they do in iron.", "A partly filled 5f shell has several states in r²SCAN, and a calculation can end in one that is up to 0.1 eV per atom above the lowest, with another gap and another ranking of the magnetic orders. In our tests, r²SCAN's volumes for metals with moments on plutonium ran from 6% too small to 10% too large.", "The moments on plutonium are the spins alone, without the orbital moment, which opposes the spin and is usually as large or larger. The real moments on plutonium, and their order, may be quite different, and in many such metals they vanish. With five 5f electrons plutonium's real moment is about 1 μB at most, and with six it is zero, so a larger spin here doesn't mean a larger real moment.", "In our tests r²SCAN made most magnetic metals' net moments too large, a few by over half. A weak moment can be several times too large, and even a large one may not be real.", "DFT can miss strong correlation in the 5f bands of plutonium, so the real states at the Fermi level may be quite different."], "caution": "Some of these results are doubtful; see the notes after them.", "structure": {"cell": {"a": 3.921, "c": 7.815}, "sites": [["Pu", "2a", 0, 0, 0], ["Ni", "2c", "1/3", "2/3", 0.25], ["P", "2d", "1/3", "2/3", 0.75]], "relaxed_in": "r²SCAN", "starting_structure": "a calculated one from the Open Quantum Materials Database"}, "values": {"magnetic_order": "ferromagnetic", "kind_of_order_is_decided_in_this_method": true, "net_moment_μB_per_formula_unit": 5.03, "magnetisation_T": 1.13, "site_moments_μB": {"Pu": 4.8, "Ni": -0.22, "P": -0.08}, "spin_polarisation_at_fermi_level_percent": 75, "with_spin_orbit": {"sizes_of_spin_moments_μB": {"Pu": 4.55, "Ni": 0.21}, "net_spin_moment_μB_per_formula_unit": 4.87}, "without_it_on_the_same_k_points": {"sizes_of_spin_moments_μB": {"Pu": 4.79, "Ni": 0.22}, "net_spin_moment_μB_per_formula_unit": 5.03}, "list_of_orders": [{"order": "parallel spins", "energy_meV_per_magnetic_atom": 0}, {"order": "spins opposed in half of the Pu–Pu pairs at 3.92 Å and 1/3 at 6.79 Å", "energy_meV_per_magnetic_atom": 14.2}, {"order": "spins opposed in half of the Pu–Pu pairs at 3.92 Å and 2/3 at 6.79 Å", "energy_meV_per_magnetic_atom": 16.6}, {"order": "spins opposed in 1/8 of the Pu–Pu pairs at 3.92 Å and none at 6.79 Å", "energy_meV_per_magnetic_atom": 18.1}]}, "ground_state": {"method": "r²SCAN", "program": "dft", "energy_above_hull_meV_per_atom": 0}, "notes_on_the_results": {"notes": ["By their coarse meshes of k-points, the list's energies can be several meV off.", "Learned potentials relaxed some other structures of this formula and put them higher, and DFT didn't calculate them, so one may still be lower.", "This is the lowest state found from eight collinear starts. The list's distances and energies, per Pu, are from rougher runs with fewer k-points, on the structure relaxed from parallel spins. With the two compared states relaxed and with the full k-points, the best other state of short period (spins opposed in half of the pairs at 3.92 Å and 2/3 at 6.79 Å) lies 15.4 meV per Pu higher. An order that turns over less often, as with two layers up and two down, or unevenly, as with one spin in four, lies closer to parallel spins, at +13.9 meV per Pu with the full k-points, but isn't counted as the best other state. The list leaves out further states, from +19.9 up.", "Spin–orbit coupling takes the ground state's density of states at the Fermi level from 0.54 to 1.59 per eV per atom. So large a change may come from a sharp peak, and is then unreliable."]}}